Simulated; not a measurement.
{"formula": "BaPdCuGa2", "space_group": "P4/nmm", "property": "Bader charges", "method": {"name": "r²SCAN, with Bader's analysis of the density", "program": "our DFT code", "known_error": "In our tests on over 100 crystals, our DFT code's and VASP's mean charges of an element differed by 0.01 e in the median, and by about 0.3 e at most, in perchlorates, where our DFT code's match a calculation with all the electrons."}, "notes": ["Sites are numbered by element in the order of the structure's list, and are given only where an element's atoms differ by 0.05 e or more.", "A Bader charge is not an oxidation state: in a salt it's usually smaller, and in an alloy it also counts how the atoms share the space.", "Our own script averages the atoms' charges, and gives any maximum of the density on a bond between two like atoms of a non-metal or metalloid to those atoms.", "Electrons between the atoms, as in an electride, count as an atom's unless the density has a maximum there."], "structure": {"origin_choice": 2, "cell": {"a": 4.369, "c": 11.095}, "sites": [["Ba", "2c", 0.25, 0.25, 0.253], ["Pd", "2a", 0.75, 0.25, 0], ["Cu", "2c", 0.25, 0.25, 0.6131], ["Ga", "2b", 0.75, 0.25, 0.5], ["Ga", "2c", 0.25, 0.25, 0.8863]], "relaxed_in": "r²SCAN", "starting_structure": "a calculated one from the Open Quantum Materials Database"}, "values": {"mean_charges_e": {"Ba": 1.25, "Pd": -0.68, "Cu": -0.53, "Ga": -0.02}, "charges_of_unlike_sites_e": {"Ga1": -0.1, "Ga2": 0.07}, "mean_basin_volumes_Å3": {"Ba": 25.9, "Pd": 21.7, "Cu": 19.6, "Ga": 19.3}}, "ground_state": {"method": "r²SCAN", "program": "our DFT code", "energy_above_hull_meV_per_atom": 71, "magnetic_order": "none"}, "run_times": {"this_property": ["Our DFT code, r²SCAN single point with Bader charges (10 atoms, 384 k-points): 28 s on 4 vCPUs (AMD EPYC)."]}}